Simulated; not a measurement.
{"formula": "Na5CeS4", "space_group": "Immm", "property": "band gap", "method": {"name": "HSE06, without phonons or spin–orbit coupling", "program": "dft", "known_error": "We have no test on such magnets, and in our tests on 44 magnetic insulators of 3d metals HSE06 missed the measured gap by 0.7 eV on average."}, "notes": ["The least direct gap is taken within one spin.", "Coordinates of k are in the reciprocal axes of the conventional cell.", "The remaining notes are on the crystal's structure and ground state.", "r²SCAN leaves the 4f electron of trivalent Ce at the Fermi level, which can make an insulator a metal. A partly filled 4f shell has several states in r²SCAN, and a calculation can end in one that is up to 0.1 eV per atom above the lowest.", "r²SCAN+rVV10 can choose the wrong magnetic order, or give one to a crystal that really has none."], "caution": "The crystal's structure or ground state is in some doubt; see the notes after the results.", "structure": {"cell": {"a": 4.265, "b": 7.574, "c": 15.265}, "sites": [["Na", "2a", 0, 0, 0], ["Na", "8l", 0, 0.2309, 0.3239], ["Ce", "2d", 0.5, 0, 0.5], ["S", "4h", 0, 0.2531, 0.5], ["S", "4j", 0.5, 0, 0.3055]], "relaxed_in": "r²SCAN+rVV10", "starting_structure": "a calculated one from the Alexandria database"}, "values": {"band_gap_eV": 3.32, "gap_type": "indirect", "valence_top_at": "zone-boundary point k = (0.5, 0.5, 0)", "conduction_bottom_at": "Γ", "least_direct_gap_eV": 3.37, "least_direct_gap_at": "Γ"}, "ground_state": {"method": "r²SCAN+rVV10", "program": "dft", "energy_above_hull_meV_per_atom": 51, "band_gap_eV": 0.99, "magnetic_order": "ferromagnetic", "kind_of_order_is_decided_in_this_method": false}, "notes_on_the_results": {"notes": ["Both edges belong to the majority spin.", "The remaining notes are on the crystal's structure and ground state.", "The magnetic order is undecided, since the lowest states are too close to rank with confidence.", "The gap depends on the order: in r²SCAN+rVV10 and on the same k-points, another state, with opposed spins and no net moment, has a gap that is 0.08 eV wider."]}, "run_times": {"this_property": ["HSE06 single point with band energies (10 atoms, 45 k-points, bands at 7 k-points, spin-polarised): 3.9 min on 16 vCPUs (Intel Xeon)."]}}